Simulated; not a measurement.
{"formula": "Cs2TlLaBr6", "space_group": "P2_1/c", "property": "relaxed structure and formation energy", "method": {"name": "r²SCAN+rVV10", "program": "our DFT code"}, "notes": ["A learned potential took the relaxation's first steps, and DFT finished it. No distortion of lower symmetry was looked for, except any that an order of spins or orbitals brings, so the crystal may be unstable against one.", "The values with spin–orbit coupling rest on a further run, with no atom moved. All the others leave it out. In our tests on six compounds, our DFT code and VASP differed by 0.01 eV per atom on average in the coupling's effect on the formation energy.", "The hull is built from a list of measured and predicted phases of these elements, in the same method. Most of those were relaxed by a learned potential and then loosely by DFT, which in a few left the potential's cell as it was.", "Without spin–orbit coupling, which lowers free atoms of Tl, Pb, Bi and Po, the cohesive energy is too high.", "A label such as Br1 counts that element's sites, in the structure's order.", "Our list of phases has no other structure of this formula, so none was compared.", "Without spin–orbit coupling, the gap in r²SCAN+rVV10 of a halide of Tl or Pb is typically about 10% too narrow.", "With spin–orbit coupling a gap in r²SCAN+rVV10 is usually too narrow, so it needn't be nearer the real one than the gap without."], "values": {"formation_energy_eV_per_atom": -1.927, "energy_above_hull_meV_per_atom": 40, "cohesive_energy_eV_per_atom": 3.63, "band_gap_eV": 3.92, "gap_is_direct": false, "least_direct_gap_eV": 3.93, "density_g_per_cm3": 4.42, "volume_Å3_per_atom": 40.93, "magnetic_order": "none", "formation_energy_with_spin_orbit_eV_per_atom": -1.908, "band_gap_with_spin_orbit_eV": 3.73, "least_direct_gap_with_spin_orbit_eV": 3.79, "dimensions_of_bonding": 3, "is_polar": false, "nearest_neighbours_Å": {"La–Br": 2.93, "Tl–Br": 3.21, "Cs–Br": 3.6}, "neighbours": {"Cs": "9 Br at 3.60 to 4.41 Å", "Tl": "6 Br (2 at 3.21, 2 at 3.23 and 2 at 3.28 Å) [TlBr₆ octahedron, angles 83 to 97°]", "La": "6 Br (2 at 2.93 and 4 at 2.94 Å) [LaBr₆ octahedron]", "Br1": "1 La at 2.94 Å, 1 Tl at 3.28 Å and 3 Cs (1 at 3.60, 1 at 3.85 and 1 at 3.95 Å)", "Br2": "1 La at 2.94 Å, 1 Tl at 3.23 Å and 3 Cs (1 at 3.65, 1 at 3.87 and 1 at 4.01 Å)", "Br3": "1 La at 2.93 Å, 1 Tl at 3.21 Å and 3 Cs (1 at 3.61, 1 at 3.62 and 1 at 4.41 Å)"}, "lowest_mixture_of_other_formulas": [{"formula": "Cs2LaBr5", "space_group": "Pnma", "share_of_atoms": 0.8, "formation_energy_eV_per_atom": -2.219, "structure_is_from": "the Materials Project"}, {"formula": "TlBr", "space_group": "Pm-3m", "share_of_atoms": 0.2, "formation_energy_eV_per_atom": -0.954, "structure_is_from": "the Materials Project"}], "energy_above_that_mixture_meV_per_atom": 40}, "structure": {"cell": {"a": 7.79, "b": 8.837, "c": 14.04, "beta": 122.11}, "sites": [["Cs", "4e", 0.2127, 0.0874, 0.7535], ["Tl", "2a", 0, 0, 0], ["La", "2d", 0.5, 0, 0.5], ["Br", "4e", 0.1422, 0.1708, 0.458], ["Br", "4e", 0.2899, 0.708, 0.4541], ["Br", "4e", 0.3533, 0.0218, 0.2606]], "relaxed_in": "r²SCAN+rVV10", "before_relaxation": {"source": "a calculated one from the Alexandria database", "space_group": "P2_1/c", "cell": {"a": 8.397, "b": 8.806, "c": 14.605, "beta": 124.52}, "sites": [["Cs", "4e", 0.2263, 0.0645, 0.7484], ["Tl", "2a", 0, 0, 0], ["La", "2d", 0.5, 0, 0.5], ["Br", "4e", 0.1716, 0.1884, 0.4546], ["Br", "4e", 0.2624, 0.7231, 0.4466], ["Br", "4e", 0.3616, 0.0317, 0.265]]}}, "notes_on_the_results": {"notes": ["Through its 6 Br, Tl shares corners with 6 La. Through its 6 Br, La shares corners with 6 Tl. That count leaves out Cs.", "The formation energy is relative to bcc Cs, hcp Tl, double hcp La and solid Br₂.", "No moments survive from a start with parallel spins.", "The band gap is indirect, from the zone-boundary point k = (0, 0.5, 0.5) to Γ. The least direct gap lies at the zone-boundary point k = (0, 0.5, 0.5). Here k is in the reciprocal axes of the conventional cell."], "on_the_method": {"known_error": "On compounds with a large volume per atom in our tests, it missed measured formation enthalpies by 0.06 eV per atom and volumes by 1.7% on average. Its competing phases and elements may have used any of our builds. Put on one zero, their energies agreed within 0.13 meV per atom in nine of ten, but about one magnetic run in fifty ended in another state."}}, "run_times": {"relaxation_and_ground_state": ["The learned potential PET-MAD, first guess at the structure, which DFT may not use (20 atoms): 15 s on 4 vCPUs (AMD EPYC).", "Our DFT code, r²SCAN+rVV10 single point (20 atoms, 12 k-points, spin-polarised): 13 s on 16 vCPUs (Intel Xeon).", "Our DFT code, r²SCAN+rVV10 single point (20 atoms, 8 k-points): 7 s on 4 vCPUs (AMD EPYC).", "Our DFT code, r²SCAN+rVV10 relaxation, 2 runs (20 atoms): 16 s (12 k-points, 7 steps) and 20 s (60 k-points, 2 steps) on 16 vCPUs.", "Our DFT code, r²SCAN+rVV10 single point with band energies, 2 runs (20 atoms, 12 k-points): 32 s (bands at 56 k-points) and 33 s (bands at 43 k-points) on 16 vCPUs.", "Our DFT code, r²SCAN+rVV10+SOC single point with band energies, 2 runs (20 atoms, 8 k-points): 22 s (bands at 11 k-points) and 31 s (with a search for the band edges over many further k-points) on 16 vCPUs (Intel Xeon).", "Together these used 46 vCPU-minutes."]}}